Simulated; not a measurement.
{"formula": "AcCoTcO6", "space_group": "P312", "property": "band gap", "method": {"name": "HSE06, without phonons or spin–orbit coupling", "program": "dft", "known_error": "In our one test on a magnet of a 4d or 5d metal HSE06's gap was about 2 eV wider than the measured one, and in 44 magnetic insulators of 3d metals it missed by 0.7 eV on average."}, "notes": ["Whether the gap is direct is judged in the zone of the magnetic cell, which is twice as large as the crystal's primitive cell and folds its bands.", "If this gap lies between the filled and the empty d levels of Co, HSE06 may overstate it, since in pyrite it sets such levels over 1 eV farther apart than GW does (Zhang and Jiang, 2021, Front. Chem. 9, 747972).", "Spin–orbit coupling, which is left out, may change this gap.", "An atomic sphere holds only a third to three quarters of a 4d or 5d ion's spin.", "The remaining notes are on the crystal's structure and ground state.", "r²SCAN+U can choose the wrong magnetic order, or give one to a crystal that really has none."], "caution": "Some of these results are doubtful; see the notes after them.", "values": {"band_gap_eV": 1.85, "gap_type": "indirect", "least_direct_gap_eV": 1.92, "band_gap_with_spin_orbit_eV": null, "sizes_of_the_largest_moments_within_atomic_spheres_μB": {"Tc": 0.57}}, "structure": {"cell": {"a": 5.083, "c": 5.288}, "sites": [["Co", "1a", 0, 0, 0], ["Ac", "1d", "1/3", "2/3", 0.5], ["Tc", "1e", "2/3", "1/3", 0], ["O", "6l", 0.3307, 0.0541, 0.7981]], "relaxed_in": "r²SCAN+U (U = 2.3 eV on Co)", "starting_structure": "a calculated one from the Alexandria database"}, "ground_state": {"method": "r²SCAN+U", "program": "dft", "energy_above_hull_meV_per_atom": 55, "band_gap_eV": 0.65, "band_gap_with_spin_orbit_eV": 0.61, "magnetic_order": "antiferromagnetic"}, "notes_on_the_results": {"notes": ["HSE06 can hold up moments and open a false gap in a compound of a 4d or 5d metal that is really a metal, as many ruthenates and molybdates are.", "HSE06 with spin–orbit coupling isn't set up here for magnets. The change that the coupling makes in r²SCAN+U would leave a gap of 1.81 eV, but what it does to this partly filled shell there needn't hold in HSE06."]}, "run_times": {"this_property": ["HSE06 single point with band energies (18 atoms, 32 k-points, bands at 3 k-points, spin-polarised): 2.5 min on 32 vCPUs (Intel Xeon)."]}}